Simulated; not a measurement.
{"formula": "NbP2Se6", "space_group": "P1", "property": "refractive index and optical absorption", "method": {"name": "r²SCAN+rVV10 by independent particles, moved to HSE06's gap, without excitons, local fields, phonons or spin–orbit coupling", "program": "dft", "known_error": "We have no test on magnets, and in our tests on 54 other crystals with direct gaps over 1.2 eV, it missed the refractive index measured below the gap by 3% on average."}, "notes": ["The onsets share the error of HSE06's gap. In our one test on a magnet of a 4d or 5d metal HSE06's gap was about 2 eV wider than the measured one, and in 44 magnetic insulators of 3d metals it missed by 0.7 eV on average.", "Coordinates of k are in the reciprocal axes of the conventional cell.", "The remaining notes are on the crystal's structure and ground state.", "Without a U, the gap in r²SCAN+rVV10 of a compound with moments on an open d shell can be several times too narrow.", "r²SCAN+rVV10 can choose the wrong magnetic order, or give one to a crystal that really has none."], "caution": "Some of these results are doubtful; see the notes after them.", "structure": {"cell": {"a": 6.322, "b": 6.403, "c": 7.506, "alpha": 65.15, "beta": 65.25, "gamma": 60.44}, "sites": [["Nb", "1a", 0, 0, 0], ["P", "1a", 0.6291, 0.5879, 0.1646], ["P", "1a", 0.7304, 0.6987, 0.8297], ["Se", "1a", 0.0848, 0.3825, 0.7405], ["Se", "1a", 0.2516, 0.8746, 0.2546], ["Se", "1a", 0.4156, 0.7461, 0.7475], ["Se", "1a", 0.6155, 0.2143, 0.2565], ["Se", "1a", 0.796, 0.0425, 0.7402], ["Se", "1a", 0.9247, 0.5764, 0.2484]], "relaxed_in": "r²SCAN+rVV10", "starting_structure": "a calculated one from the Alexandria database"}, "values": {"refractive_index_at_long_wavelengths": 3.1, "electronic_permittivity": 9.6, "refractive_index_at_589_nm": 3.66, "refractive_index_at_589_nm_by_polarisation": {"at 53° from c": 3.31, "at 31° from b": 3.81, "at 24° from a": 3.84}, "birefringence_at_long_wavelengths": 0.433, "birefringence_at_589_nm": 0.527, "abbe_number": null, "onset_of_direct_absorption_at_1_per_μm_eV": 1.18, "onset_above_band_gap_eV": 0.07, "onset_of_direct_absorption_at_10_per_μm_eV": 1.37, "direct_absorption_at_589_nm_per_μm": 6.9, "efficiency_of_an_ideal_solar_cell_0.5_μm_thick_by_direct_absorption_percent": 28.5}, "ground_state": {"method": "r²SCAN+rVV10", "program": "dft", "energy_above_hull_meV_per_atom": 41, "magnetic_order": "ferromagnetic", "kind_of_order_is_decided_in_this_method": false}, "notes_on_the_results": {"notes": ["Every transition is moved up by 0.66 eV, which makes the least direct gap 1.17 eV, as in HSE06. The band gap in HSE06 is 1.11 eV, and without phonons nothing is absorbed between the two.", "The transition across r²SCAN+rVV10's least direct gap, at a point near k = (−0.36, 0.23, 0.18), is weak: its Kane energy 2|p|²/m is 0.12 eV, as a mean over polarisations. The first transition at that point whose mean Kane energy is 1 eV or more lies 2.28 eV higher.", "The polarisations' onsets lie close together: their spread, from where one reaches 1 per μm to where all do, is 0.06 eV.", "Up to 8 eV, the mean ε₂, smoothed by 0.1 eV, has peaks of 4.7 at 1.4 eV, 9.1 at 2.7 eV and 10 at 5.1 eV.", "Light of 589 nm lies above the direct gap, so the index there is the real part of a complex one, which we haven't tested and which can change fast with the wavelength. The mean index rises by 0.5607 from 656 to 486 nm, for an Abbe number of 4.7, which doesn't count, since the crystal absorbs at or near those wavelengths.", "Sunlight (AM1.5G) offers 44.1 mA/cm² above the band gap of 1.11 eV, of which a film 500 nm thick on a mirror, with no reflection at its front, absorbs 38.1 by direct transitions. With only the radiative loss of a perfect absorber with that gap, a film's efficiency would be 28.5%. That is as uncertain as the absorption near the edge.", "The shift exceeds the gap that it corrects, so the strength of the absorption near the edge is uncertain. Where that absorption is strong, the index is uncertain too, even at long wavelengths. In a magnet one shift for all transitions is crude, and those within an ion's own shell, which colour many such crystals, are missing. Local fields would lower the index and the absorption most for light polarised perpendicular to its layers. In our tests on four layered semiconductors, that index less the one within the layers was 0.2 to 0.6 too high, so a large birefringence may be half the real one, and a small one many times too small or of the wrong sign.", "HSE06 can hold up moments and open a false gap in a compound of a 4d or 5d metal that is really a metal, as many ruthenates and molybdates are.", "The remaining notes are on the crystal's structure and ground state.", "The crystal's relaxation began in space group R3 with 9 atoms in the primitive cell, and didn't keep that symmetry.", "The magnetic order is undecided, since an order that lay near or below parallel spins in rougher runs has no final run on this structure."]}, "run_times": {"this_property": ["HSE06 single point with band energies (9 atoms, 48 k-points, bands at 11 k-points, spin-polarised): 82 s on 16 vCPUs (AMD EPYC).", "r²SCAN+rVV10 single point with independent-particle optics (9 atoms, 180 k-points, 108 bands, k·p interpolation between the k-points, spin-polarised): 2.0 min on 16 vCPUs (Intel Xeon).", "r²SCAN+rVV10 single point with independent-particle optics (9 atoms, 180 k-points, 1 k-point for the optics, 20 empty bands, spin-polarised): 95 s on 16 vCPUs (AMD EPYC).", "Together these used 79 vCPU-minutes."]}}